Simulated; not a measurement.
{"formula": "Rh5Zn", "space_group": "P4/mmm", "property": "relaxed structure and formation energy", "method": {"name": "r²SCAN", "program": "dft", "known_error": "On alloys and other crystals with few anions or none in our tests, it missed measured formation enthalpies by 0.05 eV per atom and volumes by 1.5% on average. Its competing phases and elements may have used any of our builds. Put on one zero, their energies agreed within 0.13 meV per atom in nine of ten, but about one magnetic run in fifty ended in another state."}, "notes": ["A learned potential took the relaxation's first steps, and DFT finished it. No distortion of lower symmetry was looked for, except any that an order of spins or orbitals brings, so the crystal may be unstable against one.", "The hull is built from a list of measured and predicted phases of these elements, in the same method. Most of those were relaxed by a learned potential and then loosely by DFT, which in a few left the potential's cell as it was.", "In our tests the cohesive energies of 22 transition metals missed by 0.4 eV per atom on average, and a compound carries its elements' errors in proportion.", "The states at the Fermi level are averaged over about 0.1 eV.", "A label such as Rh1 counts that element's sites, in the structure's order.", "The formation energy is relative to fcc Rh and hcp Zn.", "Our list of phases has no other structure of this formula, so none was compared."], "values": {"formation_energy_eV_per_atom": -0.099, "energy_above_hull_meV_per_atom": 46, "cohesive_energy_eV_per_atom": 4.88, "band_gap_eV": 0.0, "states_at_fermi_level_per_eV_per_atom": 1.27, "unenhanced_sommerfeld_coefficient_mJ_per_K2_per_mol_of_atoms": 3.0, "density_g_per_cm3": 11.77, "volume_Å3_per_atom": 13.64, "magnetic_order": "none", "dimensions_of_bonding": 3, "is_polar": false, "nearest_neighbours_Å": {"Rh–Zn": 2.65, "Rh–Rh": 2.67}, "neighbours": {"Rh1": "12 Rh (8 at 2.69 and 4 at 2.71 Å) [cuboctahedron]", "Rh2": "4 Zn at 2.65 Å and 8 Rh (4 at 2.67 and 4 at 2.71 Å) [cuboctahedron]", "Rh3": "12 Rh (4 at 2.67, 4 at 2.69 and 4 at 2.71 Å) [cuboctahedron]", "Zn": "8 Rh at 2.65 Å and 4 Zn at 2.71 Å [cuboctahedron]"}, "lowest_mixture_of_other_formulas": [{"formula": "Rh", "share_of_atoms": 0.667}, {"formula": "RhZn", "space_group": "Pm-3m", "share_of_atoms": 0.333, "formation_energy_eV_per_atom": -0.436, "structure_is_from": "the Materials Project"}], "energy_above_that_mixture_meV_per_atom": 46}, "structure": {"cell": {"a": 2.708, "c": 11.155}, "sites": [["Rh", "1a", 0, 0, 0], ["Rh", "2g", 0, 0, 0.3362], ["Rh", "2h", 0.5, 0.5, 0.1697], ["Zn", "1d", 0.5, 0.5, 0.5]], "relaxed_in": "r²SCAN", "before_relaxation": {"source": "a calculated one from the Alexandria database", "space_group": "P4/mmm", "cell": {"a": 2.741, "c": 11.262}, "sites": [["Rh", "1a", 0, 0, 0], ["Rh", "2g", 0, 0, 0.3357], ["Rh", "2h", 0.5, 0.5, 0.1695], ["Zn", "1d", 0.5, 0.5, 0.5]]}}, "notes_on_the_results": {"notes": ["No lower state came from starting with parallel or opposed spins. The first, coarse run had moments, which died in the relaxation."]}, "run_times": {"relaxation_and_ground_state": ["The learned potential PET-MAD, first guess at the structure, which DFT may not use (6 atoms): 11 s on 4 vCPUs (AMD EPYC).", "r²SCAN single point, 18 runs: from 3 s (6 atoms, 392 k-points, light settings) to 62 s (12 atoms, 200 k-points, spin-polarised, light settings) on 4 vCPUs, summing to 5.7 min.", "r²SCAN relaxation, 2 runs (6 atoms, 484 k-points, spin-polarised, 4 steps): 19 to 21 s each on 16 vCPUs (Intel Xeon).", "r²SCAN single point with band energies (6 atoms, 600 k-points, bands at 241 k-points): 29 s on 4 vCPUs (Intel Xeon).", "Together these used 36 vCPU-minutes."]}}